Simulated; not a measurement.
{"formula": "K(IF5)2(HF2)", "space_group": "I4/mcm", "property": "electronic permittivity and Born charges", "method": {"name": "HSE06 perturbation theory, with the ions held, on the structure from r²SCAN", "program": "dft", "known_error": "In our tests of HSE06 on 19 crystals without moments, the electronic permittivity was typically 2% from the measured one, and at worst 35% too low, but no tested crystal was molecular or hydrogen-bonded."}, "notes": ["The indices and the reflectance, at normal incidence, hold well below the gap and above the vibrations, and the polarisability is by Clausius and Mossotti's relation. A single permittivity is a mean over directions, and the single index and the reflectance follow from the mean electronic permittivity. The principal indices are listed lowest first, and the birefringence is their spread.", "Tensors have x along a and y in the plane of a and b, and a Born tensor is that of the atom at its site's listed position, with a row for each direction of the field. An element's sites are numbered in the structure's order.", "The values leave out spin–orbit coupling.", "The remaining notes are on the crystal's structure and ground state.", "The gap of a halide in r²SCAN is typically 25 to 35% too narrow, by our tests.", "With spin–orbit coupling a gap in r²SCAN is usually too narrow, so it needn't be nearer the real one than the gap without."], "caution": "Some of these results are doubtful; see the notes after them.", "structure": {"cell": {"a": 9.812, "c": 10.586}, "sites": [["K", "4a", 0, 0, 0.25], ["H", "4b", 0, 0.5, 0.25], ["I", "8h", 0.157, 0.657, 0], ["F", "8g", 0, 0.5, 0.1422], ["F", "8h", 0.2907, 0.7907, 0], ["F", "32m", 0.0834, 0.2215, 0.3749]], "relaxed_in": "r²SCAN", "starting_structure": "a measured one from the Crystallography Open Database"}, "values": {"electronic_permittivity": 2.07, "refractive_index": 1.44, "principal_refractive_indices": [1.426, 1.426, 1.47], "birefringence": 0.044, "reflectance_below_the_gap": 0.033, "electronic_polarisability_Å3_per_formula_unit": 16.0, "electronic_permittivity_tensor": [[2.03, 0, 0], [0, 2.03, 0], [0, 0, 2.16]], "born_charges_e": [{"site": "K", "mean": 1.39, "tensor": [[1.43, 0, 0], [0, 1.43, 0], [0, 0, 1.31]]}, {"site": "H", "mean": 1.11, "tensor": [[0.26, 0, 0], [0, 0.26, 0], [0, 0, 2.83]]}, {"site": "I", "mean": 4.56, "tensor": [[4.38, -0.15, 0], [-0.15, 4.38, 0], [0, 0, 4.91]]}, {"site": "F1", "mean": -1.29, "tensor": [[-0.85, -0.43, 0], [-0.43, -0.85, 0], [0, 0, -2.15]]}, {"site": "F2", "mean": -0.75, "tensor": [[-0.93, -0.48, 0], [-0.48, -0.93, 0], [0, 0, -0.41]]}, {"site": "F3", "mean": -0.94, "tensor": [[-0.62, -0.36, -0.4], [-0.24, -1.1, -0.58], [-0.34, -0.75, -1.1]]}]}, "ground_state": {"method": "r²SCAN", "program": "dft", "energy_above_hull_meV_per_atom": 0, "magnetic_order": "none"}, "notes_on_the_results": {"notes": ["The structure's stability wasn't tested in HSE06. In r²SCAN a vibration at Γ is imaginary, at 61i cm⁻¹."]}, "run_times": {"this_property": ["HSE06 single point (32 atoms, 2×2×2 k-mesh): 19 s on 16 vCPUs (Intel Xeon).", "HSE06 DFPT permittivity and Born charges with their ground state (32 atoms, 2×2×2 k-mesh, further k-points of its own for the field's response): 59 s on 32 vCPUs (Intel Xeon).", "Together these used 37 vCPU-minutes."]}}